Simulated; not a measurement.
{"formula": "KBr", "space_group": "Fm-3m", "property": "the band gap in LAK, TASK, mTASK or HLE17, semilocal stand-ins for a hybrid", "method": {"name": "a meta-GGA made for gaps, starting from the crystal as relaxed in r²SCAN+rVV10", "program": "VASP 6.6.1", "settings": {"functional": "LAK"}, "run_in": "LAK", "in_general": "Each meta-GGA is self-consistent on the ground state's structure and magnetic order, without spin–orbit coupling. In our tests against measured gaps, mean errors for s–p semiconductors and wide-gap insulators were: TASK +0.1 and −0.5 eV, mTASK +0.4 and +0.5, LAK −0.2 and −2.4, HLE17 −0.3 and −1.7, and r²SCAN −0.6 and −2.5. All were low for oxides with empty d shells, and TASK averaged −0.7 in oxides and fluorides. VASP gives the levels, and our own scripts find the band edges. Any check in GPAW calls Libxc through a wrapper of our own for LAK and HLE17, and makes some of its PAW files afresh."}, "values": {"band_gap_in_LAK_in_eV": 5.08, "excess_of_the_least_direct_gap_over_the_band_gap_in_LAK_in_eV": 0}, "structure": {"cell": {"a": 6.54}, "sites": [["K", "4a", 0, 0, 0], ["Br", "4b", 0.5, 0.5, 0.5]], "relaxed_in": "r²SCAN+rVV10", "starting_structure": "a measured one from the Crystallography Open Database"}, "notes_on_the_results": {"notes": ["Band gap in LAK, by VASP, on the structure that r²SCAN+rVV10 gave: 5.08 eV, direct, at Γ.", "Band gap in r²SCAN+rVV10 itself, by our DFT code in the ground state: 5.05 eV, direct, at Γ."]}, "run_times": {"this_calculation": ["VASP, LAK ground state and band-edge search (2 atoms, 5×5×5 k-mesh): 24 s on 16 vCPUs (AMD EPYC)."]}}